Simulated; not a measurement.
{"formula": "SbAsSe3", "space_group": "Pnma", "property": "point defect", "of": {"defect": "Sn on Sb's site"}, "method": {"name": "HSE06 supercell at one k-point, with the atoms held where r²SCAN+rVV10 left them after a search in PBEsol, and corrected for its size", "program": "VASP 6.6.1, with our DFT code for the band gap and the permittivities, and pydefect 0.10.1 for the correction"}, "notes": ["Charges from +1 to −1 were calculated, in a supercell of 60 atoms whose images lie 9.6 Å apart. There, at one mean-value k-point, away from Γ, VASP relaxed nine defect structures with PBEsol, and then, with r²SCAN+rVV10, the best at each charge that the defect held. A relaxation stops, often at its first step in the second functional, once it is predicted to gain under 4 meV more in the first or 8 meV in the second, and that gain is counted. One that runs out of steps may have up to 50 meV left. The size correction (after Kumagai and Oba) uses a static permittivity of 23 to 132 by axis.", "Only the nearest neighbours are listed, so longer bonds may be left out.", "The remaining notes are on the crystal's structure and ground state.", "Without spin–orbit coupling, a narrow gap in r²SCAN+rVV10 of a compound of Sb, Te, Hg or Tl can be too wide as well as too narrow."], "structure": {"cell": {"a": 9.62, "b": 3.872, "c": 13.866}, "sites": [["Sb", "4c", 0.0293, 0.25, 0.1361], ["As", "4c", 0.1468, 0.25, 0.555], ["Se", "4c", 0.1656, 0.25, 0.9725], ["Se", "4c", 0.2991, 0.25, 0.7099], ["Se", "4c", 0.5023, 0.25, 0.1199]], "relaxed_in": "r²SCAN+rVV10", "starting_structure": "a calculated one from the Alexandria database"}, "values": {"host_band_gap_eV": 0.93, "stable_charges": [1, -1], "transition_levels": [{"charges": "+1/-1", "above_valence_band_eV": 0.28, "below_conduction_band_eV": 0.65}]}, "ground_state": {"method": "r²SCAN+rVV10", "program": "our DFT code", "energy_above_hull_meV_per_atom": 14, "magnetic_order": "none"}, "notes_on_the_results": {"notes": ["VASP then ran HSE06 on four of the defect's structures and on the perfect cell, with the atoms held. Those are the states that were stable in r²SCAN or might become so, and the hybrid hasn't tested any other charge. The valence-band top is the perfect cell's highest level, moved by r²SCAN's step from its k-point to the true top, and the gap of 0.9 eV is HSE06's by our DFT code. These values leave out spin–orbit coupling, which narrows the ground state's gap by 0.03 eV.", "As the Fermi level rises through the gap, the defect's charge goes from +1 to −1. (+1/−1) lies 0.28 eV above the valence-band top and 0.65 eV below the conduction-band bottom. It takes more than one electron at once (negative U), and there the charge 0 lies 0.14 eV higher.", "Counting from the valence-band top, the study from r²SCAN+rVV10's energies, in the same gap, has (0/−1) shallow, under 0.01 eV from the valence-band top by a hydrogen-like model.", "At a charge of −1, it has 6 Se at 2.76 to 3.29 Å, where Sb had 6 Se at 2.62 to 3.39 Å. At a charge of +1, it has 5 Se at 2.55 to 2.78 Å, where Sb had 5 Se at 2.62 to 3.09 Å, and lies 0.6 Å off the site."], "on_the_method": {"known_error": "Twenty donors' levels were 0.13 eV from measured ones on average, but the eight deeper than 0.1 eV were 0.3 off and the worst 1.2."}}, "run_times": {"this_property": ["Our DFT code, r²SCAN single point, 2 runs (20 atoms): 14 s (20 k-points) and 42 s (72 k-points) on 4 vCPUs.", "Our DFT code, r²SCAN single point with band energies (20 atoms, 48 k-points, bands at 75 k-points): 3 s on one H100 GPU.", "Our DFT code, r²SCAN single point with band energies, 4 runs (20 atoms, 48 k-points): from 17 s (bands at 17 k-points) to 67 s (bands at 24 k-points) on 4 vCPUs, summing to 2.1 min.", "Our DFT code, HSE06 single point with band energies (20 atoms, 32 k-points, bands at 9 k-points): 10 min on 32 vCPUs (Intel Xeon).", "Our DFT code, r²SCAN single point with band energies (20 atoms, 48 k-points, bands at 4 k-points): 35 s on 4 vCPUs (Intel Xeon 6975P-C).", "Our DFT code, r²SCAN DFPT Γ-point phonons, permittivity and Born charges with their ground state (20 atoms, 72 k-points, further k-points of its own for the field's response): 14 s on one H100 GPU.", "pydefect, finite-size charge corrections, 10 runs: 2 to 4 s each on 4 vCPUs (AMD EPYC), summing to 26 s.", "Its runs, timed or not, include those on the perfect crystal, and the semilocal search for the defect's structures."]}}